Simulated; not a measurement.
{"formula": "Sn2SeS3", "space_group": "Pmn2_1", "property": "Bader charges", "method": {"name": "r²SCAN+rVV10, with Bader's analysis of the density", "program": "our DFT code", "known_error": "In our tests on over 100 crystals, our DFT code's and VASP's mean charges of an element differed by 0.01 e in the median, and by about 0.3 e at most, in perchlorates, where our DFT code's match a calculation with all the electrons."}, "notes": ["A Bader charge is not an oxidation state: in a salt it's usually smaller, and in an alloy it also counts how the atoms share the space.", "Our own script averages the atoms' charges, and gives any maximum of the density on a bond between two like atoms of a non-metal or metalloid to those atoms.", "The values leave out spin–orbit coupling.", "The remaining notes are on the crystal's structure and ground state.", "The gap in r²SCAN+rVV10 is typically 20 to 30% too narrow, by our tests."], "structure": {"cell": {"a": 3.703, "b": 6.406, "c": 12.147}, "sites": [["Sn", "2a", 0, 0.0821, 0], ["Sn", "2a", 0, 0.4149, 0.4991], ["Se", "2a", 0, 0.4177, 0.1318], ["S", "2a", 0, 0.0842, 0.6188], ["S", "2a", 0, 0.7508, 0.8792], ["S", "2a", 0, 0.7502, 0.3798]], "relaxed_in": "r²SCAN+rVV10", "starting_structure": "a calculated one from the Open Quantum Materials Database"}, "values": {"mean_charges_e": {"Sn": 1.61, "Se": -0.67, "S": -0.85}, "mean_basin_volumes_Å3": {"Sn": 14.9, "Se": 30.2, "S": 28.0}}, "ground_state": {"method": "r²SCAN+rVV10", "program": "our DFT code", "energy_above_hull_meV_per_atom": 7, "magnetic_order": "none"}, "run_times": {"this_property": ["Our DFT code, r²SCAN+rVV10 single point with Bader charges (12 atoms, 150 k-points): 42 s on 4 vCPUs (AMD EPYC)."]}}